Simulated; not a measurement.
{"formula": "SrAg2TiS4", "space_group": "I222", "property": "second-order optical susceptibility", "method": {"name": "r²SCAN perturbation theory to third order, for the electrons at low frequency with the ions held", "program": "The DFT code, with our own scripts for the figures over directions", "known_error": "The error of these figures isn't known, since our tests against measurement counted no such run."}, "notes": ["The response has local fields but no excitons, and keeps r²SCAN's own gap, which is about 0.4 eV on its k-mesh, though a mesh can miss the band edges.", "The remaining notes are on the crystal's structure and ground state.", "r²SCAN puts Cu's and Ag's filled d levels too high, so such a compound's gap is typically 0.6 to 1.1 eV too narrow, and can close."], "caution": "Some of these results are doubtful; see the notes after them.", "structure": {"cell": {"a": 6.631, "b": 7.078, "c": 7.799}, "sites": [["Ag", "4i", 0, 0, 0.3118], ["Sr", "2b", 0.5, 0, 0], ["Ti", "2d", 0, 0.5, 0], ["S", "8k", 0.1899, 0.3065, 0.1687]], "relaxed_in": "r²SCAN", "starting_structure": "a calculated one from the Alexandria database"}, "values": {"powder_d_pm_per_V": null, "largest_d_with_pump_and_harmonic_polarised_alike_pm_per_V": null}, "ground_state": {"method": "r²SCAN", "program": "dft", "energy_above_hull_meV_per_atom": 17, "magnetic_order": "none"}, "notes_on_the_results": {"notes": ["This run failed a check, so its figures are only in these notes, as calculated, and aren't given as values. In r²SCAN the least direct gap is only 0.37 eV, under our limit of 0.7 eV, below which a response of third order depends strongly on the gap, and may not be converged.", "d = χ⁽²⁾/2 in pm/V, with x, y and z along a, b and c: d₁₄ = −296, and symmetry gives the rest.", "Kurtz and Perry's root mean square over orientations, as for a powder, is 250 pm/V. With the pump and its harmonic polarised alike, d reaches 342 pm/V, at θ = 55° from z and φ = 45° from x.", "The electrons' refractive index at low frequency is 2.824 for light polarised along a, 2.794 along b and 2.952 along c. Miller's ratio, the powder's d over the cube of the mean susceptibility of 7.17, is 0.679 pm/V. The run bounds its own numerical error at 0.95 pm/V in an entry of d."]}, "run_times": {"this_property": ["r²SCAN DFPT Raman tensors and χ⁽²⁾ with their ground state (8 atoms, 4×4×4 k-mesh, 7×7×7 k-mesh for the density and further k-points of its own for the field's response): 4.4 min on 16 vCPUs (Intel Xeon)."]}}